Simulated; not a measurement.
{"formula": "TiTaCo2", "space_group": "Fm-3m", "property": "plasma frequency and Fermi velocity", "method": {"name": "r²SCAN", "program": "The DFT code and BoltzTraP2 26.3.1", "known_error": "In our tests on 28 metals, its plasma frequencies missed the measured ones by 13% in the median and were mostly too high, most of all in the magnets Fe and FeSn, at 1.7 and 2.6 times the measured."}, "notes": ["BoltzTraP2 interpolated the bands from 288 irreducible k-points. The sums over the Fermi surface are at 300 K, without spin–orbit coupling. The plasma frequency is Drude's, unscreened. All electrons are taken to have one mean free path λ, which isn't calculated. Correlations that make electrons heavier are left out.", "These are the figures of the magnetic order that is given, and can change much with that order.", "The remaining notes are on the crystal's structure and ground state.", "r²SCAN puts the magnetic metals Cr, Fe and Co too low in energy beside many of their compounds, so one that has been made can seem unstable, most of all where that element is among its competing phases.", "r²SCAN can give a metal moments that are too large, or that the real one lacks, and can choose the wrong order."], "values": {"plasma_frequency_eV": 4.36, "rms_fermi_velocity_1e5_m_per_s": 3.5, "resistivity_times_mean_free_path_1e-16_ohm_m2": 10.5, "spin_polarisation_of_current_percent": 49}, "structure": {"cell": {"a": 6.058}, "sites": [["Ti", "4a", 0, 0, 0], ["Ta", "4b", 0.5, 0.5, 0.5], ["Co", "8c", 0.25, 0.25, 0.25]], "relaxed_in": "r²SCAN", "starting_structure": "a calculated one from the Alexandria database"}, "ground_state": {"method": "r²SCAN", "program": "dft", "energy_above_hull_meV_per_atom": 19, "magnetic_order": "ferromagnetic"}, "notes_on_the_results": {"notes": ["The mean plasma frequency is 3.76 eV for the majority spin and 2.19 eV for the minority spin, which add in squares. In these sums the two spins have 0.74 and 0.09 states per eV and atom, with root-mean-square velocities of 3.20 and 5.38 × 10⁵ m/s. With one relaxation time, the current's spin polarisation is 49%, in favour of the majority spin.", "The remaining notes are on the crystal's structure and ground state.", "The crystal's relaxation began in space group Pmmn with 8 atoms in the primitive cell, and ended within 0.03 Å of the higher symmetry of space group Fm-3m."]}, "run_times": {"this_property": ["r²SCAN single point with band energies, 3 runs (4 atoms, 16×16×16 k-mesh, spin-polarised): from 11 s (bands at 320 k-points) to 19 s (bands at 288 k-points) on 16 vCPUs, summing to 42 s.", "BoltzTraP2, band interpolation and Boltzmann transport, 2 runs (4 atoms, 8 bands): 11 s (288 irreducible k-points) and 12 s (126 irreducible k-points) on 4 vCPUs (AMD EPYC).", "Together these used 13 vCPU-minutes."]}}